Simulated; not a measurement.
{"formula": "CuHg2AlS4", "space_group": "I-4", "property": "point defect", "of": {"defect": "F on S's site"}, "method": {"name": "HSE06 supercell at one k-point, with the atoms held where r²SCAN left them after a search in PBEsol, and corrected for its size", "program": "VASP 6.6.1, with our DFT code for the band gap and the permittivities, and pydefect 0.10.1 for the correction"}, "notes": ["Only the nearest neighbours are listed, so longer bonds may be left out.", "The remaining notes are on the crystal's structure and ground state.", "r²SCAN puts Cu's and Ag's filled d levels too high, so such a compound's gap is typically 0.6 to 1.1 eV too narrow, and can close."], "caution": "Some of these results are doubtful; see the notes after them.", "structure": {"cell": {"a": 5.648, "c": 10.938}, "sites": [["Cu", "2a", 0, 0, 0], ["Hg", "2b", 0, 0, 0.5], ["Hg", "2c", 0, 0.5, 0.25], ["Al", "2d", 0, 0.5, 0.75], ["S", "8g", 0.2057, 0.2531, 0.8745]], "relaxed_in": "r²SCAN", "starting_structure": "a calculated one from the Alexandria database"}, "values": {"host_band_gap_eV": 1.33, "stable_charges": [1, -1], "transition_levels": [{"charges": "+1/-1", "above_valence_band_eV": 1.2, "below_conduction_band_eV": 0.14}]}, "ground_state": {"method": "r²SCAN", "program": "our DFT code", "energy_above_hull_meV_per_atom": 16, "magnetic_order": "none"}, "notes_on_the_results": {"notes": ["Charges from +1 to −1 were calculated, in a supercell of 48 atoms whose images lie 10.5 Å apart. There, at one mean-value k-point, away from Γ, VASP relaxed twelve defect structures with PBEsol, and then, with r²SCAN, the best at each charge that the defect held. A relaxation stops, often at its first step in the second functional, once it is predicted to gain under 4 meV more in the first or 8 meV in the second, and that gain is counted. One that runs out of steps may have up to 50 meV left. The size correction (after Kumagai and Oba) uses a static permittivity of 14.1 to 19.0 by axis, from our DFT code's perturbation theory with r²SCAN. That functional gives this crystal a direct gap of only 0.50 eV, so the permittivity is a rough one, from a coarse k-mesh that avoids the points of high symmetry.", "VASP then ran HSE06 on three of the defect's structures and on the perfect cell, with the atoms held. Those are the states that were stable in r²SCAN or might become so, and the hybrid hasn't tested any other charge. The valence-band top is the perfect cell's highest level, moved by r²SCAN's step from its k-point to the true top, and the gap of 1.3 eV is HSE06's by our DFT code. These values leave out spin–orbit coupling, which narrows the ground state's gap by 0.03 eV.", "As the Fermi level rises through the gap, the defect's charge goes from +1 to −1. (+1/−1) lies 1.20 eV above the valence-band top and 0.14 eV below the conduction-band bottom. It takes more than one electron at once (negative U), and there the charge 0 lies 0.13 eV higher by a hydrogen-like estimate.", "Counting from the valence-band top, the study from r²SCAN's energies, in the same gap, has (+1/−1) at 1.04 eV.", "At a charge of +1, it has 1 Al at 1.69 Å, where S had 1 Al at 2.27 Å, 1 Cu at 2.30 Å and 2 Hg at 2.57 Å (of which 1 Cu is now 3.34 Å away and 2 Hg are now 3.15 to 3.19 Å away), and lies 0.6 Å off the site. At a charge of −1, it has 1 Al at 1.69 Å, where S had 1 Al at 2.27 Å, 1 Cu at 2.30 Å and 2 Hg at 2.57 Å (of which 1 Cu is now 2.85 Å away and 2 Hg are now 2.84 to 2.91 Å away), and lies 1.1 Å off the site, and 2 Hg atoms have moved 0.6 to 0.7 Å towards the defect's site."], "on_the_method": {"known_error": "Twenty donors' levels were 0.13 eV from measured ones on average, but the eight deeper than 0.1 eV were 0.3 off and the worst 1.2."}}, "run_times": {"this_property": ["Our DFT code, r²SCAN single point (8 atoms, 4×4×4 k-mesh): 11 s on 4 vCPUs (Intel Xeon Platinum 8259CL).", "Our DFT code, HSE06 single point with band energies (8 atoms, 5×5×5 k-mesh, bands at 1 k-point): 36 s on 16 vCPUs (AMD EPYC).", "Our DFT code, r²SCAN single point with band energies (8 atoms, 5×5×5 k-mesh, bands at 4 k-points): 7 s on 4 vCPUs (Intel Xeon).", "Our DFT code, r²SCAN DFPT permittivity and Born charges with their ground state (8 atoms, 4×4×4 k-mesh): 10 min on 4 vCPUs (Intel Xeon Platinum 8259CL).", "Our DFT code, r²SCAN DFPT Γ-point phonons with their ground state (8 atoms, 4×4×4 k-mesh): 30 min on 4 vCPUs (Intel Xeon Platinum 8259CL).", "pydefect, finite-size charge corrections, 15 runs: 2 to 5 s each on 4 vCPUs, summing to 48 s.", "Its runs, timed or not, include those on the perfect crystal, and the semilocal search for the defect's structures."]}}